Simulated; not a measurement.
{"formula": "TiMoNi14", "space_group": "P4/mmm", "property": "electric field gradients and quadrupole couplings", "method": {"name": "r²SCAN", "program": "our DFT code", "known_error": "In our tests on 74 crystals, none a known magnet or with a U, 83 quadrupole couplings lay typically 10% from the measured ones, but small ones can be far off, and in four salts with nearly degenerate d orbitals Fe's Mössbauer splittings were mostly 1.6 to 3 times too large."}, "notes": ["The gradients are for atoms at rest. Vzz is the tensor's principal value of largest size. A coupling is the size of eQVzz/h, for the isotope's tabulated quadrupole moment Q (Stone, IAEA, INDC(NDS)-0833, 2021). A site's number counts its element's sites in the structure's order.", "The gradients are those of the magnetic state, whose order, uneven filling of the orbitals or slight distortion can give a site a gradient or an asymmetry that the structure's symmetry forbids. Where it makes a site's atoms differ, the largest is given. An NQR line leaves out the hyperfine field of that order, which would split it.", "The remaining notes are on the crystal's structure and ground state.", "r²SCAN can give a metal moments that are too large, or that the real one lacks, and can choose the wrong order."], "caution": "Some of these results are doubtful; see the notes after them.", "values": {"sites": {"Ti": {"Vzz_1e21_V_per_m2": -0.52, "asymmetry": 0.0, "Vzz_axis": "along c", "isotope": "49Ti", "quadrupole_coupling_size_MHz": 3.12, "highest_NQR_line_MHz": 0.668}, "Mo": {"Vzz_1e21_V_per_m2": 1.31, "asymmetry": 0.0, "isotope": "95Mo", "quadrupole_coupling_size_MHz": 0.694, "highest_NQR_line_MHz": 0.208}, "Ni1": {"Vzz_1e21_V_per_m2": -3.86, "asymmetry": 0.0, "isotope": "61Ni", "quadrupole_coupling_size_MHz": 15.1, "highest_NQR_line_MHz": 7.57}, "Ni2": {"Vzz_1e21_V_per_m2": -3.0, "asymmetry": 0.0, "isotope": "61Ni", "quadrupole_coupling_size_MHz": 11.7, "highest_NQR_line_MHz": 5.87}, "Ni3": {"Vzz_1e21_V_per_m2": -1.87, "asymmetry": 0.61, "isotope": "61Ni", "quadrupole_coupling_size_MHz": 7.32, "highest_NQR_line_MHz": 3.88}, "Ni4": {"Vzz_1e21_V_per_m2": -3.9, "asymmetry": 0.07, "isotope": "61Ni", "quadrupole_coupling_size_MHz": 15.3, "highest_NQR_line_MHz": 7.64}, "Ni5": {"Vzz_1e21_V_per_m2": -0.4, "asymmetry": 0.6, "isotope": "61Ni", "quadrupole_coupling_size_MHz": 1.56, "highest_NQR_line_MHz": 0.825}}}, "structure": {"cell": {"a": 5.002, "c": 7.035}, "sites": [["Ti", "1a", 0, 0, 0], ["Mo", "1c", 0.5, 0.5, 0], ["Ni", "1b", 0, 0, 0.5], ["Ni", "1d", 0.5, 0.5, 0.5], ["Ni", "2e", 0, 0.5, 0.5], ["Ni", "2f", 0, 0.5, 0], ["Ni", "8r", 0.2503, 0.2503, 0.2553]], "relaxed_in": "r²SCAN", "starting_structure": "a calculated one from the Alexandria database"}, "ground_state": {"method": "r²SCAN", "program": "our DFT code", "energy_above_hull_meV_per_atom": 37, "magnetic_order": "ferromagnetic", "kind_of_order_is_decided_in_this_method": false}, "notes_on_the_results": {"notes": ["The gradient at Ni1, Ni2, Ni3, Ni4 and Ni5 is less sure than the known error says. In our repeats of gradients over 0.3 × 10²¹ V/m² that passed our other checks, our DFT code's and VASP's sizes differed by over a quarter at 17 of 48 sites of Ni and 12 of 44 of Ir, against 4% of all others.", "At Mo, Ni1, Ni2, Ni3, Ni4 and Ni5, a coarser mesh of k-points may change the gradient by up to a quarter, or by 0.04 × 10²¹ V/m² where it is small.", "The remaining notes are on the crystal's structure and ground state.", "The magnetic order is undecided, since the lowest states are too close to rank with confidence."]}, "run_times": {"this_property": ["Our DFT code, r²SCAN single point with electric field gradients, 2 runs (16 atoms, spin-polarised): 58 s (490 k-points) and 1.7 min (1,134 k-points) on 16 vCPUs."]}}